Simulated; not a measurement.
{"formula": "Ba7LaRh3", "space_group": "R3m", "property": "one free layer's structure and bands, and the energy to peel it off the crystal", "method": {"name": "r²SCAN+rVV10", "program": "dft", "known_error": "In our tests its exfoliation energies lay within the wide scatter of measurements for three crystals and 35% under the one measurement for a fourth, and of gapless layers only graphene has been compared, whose work function it put 0.3 eV too low."}, "notes": ["The layer is polar, so its work functions are for its lower face and then its upper one, by the heights in its structure.", "The layer's values leave out spin–orbit coupling.", "The layer was relaxed with about 14 Å of vacuum between its images, keeping its symmetry, and wasn't tested for distortions or unstable vibrations. Its cell is converged to about 0.3% by its stress, with any steps made between relaxations in fixed cells.", "The space group and the ground state are the bulk crystal's, as are the sizes of the errors in the later notes, though their warnings about the method hold for the layer too."], "caution": "Some of these results are doubtful; see the notes after them.", "values": {"exfoliation_energy_meV_per_Å2": 33.9, "exfoliation_energy_meV_per_atom": 208, "layer_band_gap_eV": 0.0, "layer_states_at_fermi_level_per_eV_per_atom": 0.52, "layer_work_function_eV": [2.37, 2.39], "layer_step_in_vacuum_level_eV": 0.02, "layer_magnetic_order": "none", "layer_thickness_between_outermost_nuclei_Å": 3.43, "layer_strain_when_freed_percent": 0.0, "layer_spacing_in_the_crystal_Å": 7.18, "shortest_contact_between_layers_Å": 4.48}, "structure": {"free_layer": {"layer_group_in_its_standard_setting": "p3m1", "cell": {"a": 8.824, "b": 8.824, "gamma": 120.0}, "columns": ["element", "x", "y", "height_Å"], "atoms": [["Ba", 0.3404, 0.1702, -1.713], ["Ba", 0.8298, 0.1702, -1.713], ["Ba", 0.8298, 0.6596, -1.713], ["Ba", 0.3333, 0.6667, -1.611], ["Ba", 0.1691, 0.3383, 1.713], ["Ba", 0.1691, 0.8309, 1.713], ["Ba", 0.6617, 0.8309, 1.713], ["La", 0.6667, 0.3333, 1.266], ["Rh", 0.5071, 0.0143, 0.063], ["Rh", 0.5071, 0.4929, 0.063], ["Rh", 0.9857, 0.4929, 0.063]], "relaxed_in": "r²SCAN+rVV10"}, "bulk_crystal": {"cell": {"a": 8.824, "c": 21.532}, "sites": [["Ba", "3a", 0, 0, 0], ["Ba", "9b", 0.163, 0.837, 0.3255], ["Ba", "9b", 0.1695, 0.8305, 0.8191], ["La", "3a", 0, 0, 0.4685], ["Rh", "9b", 0.1751, 0.8249, 0.0772]], "relaxed_in": "r²SCAN+rVV10", "starting_structure": "a calculated one from the Alexandria database"}}, "ground_state": {"method": "r²SCAN+rVV10", "program": "dft", "energy_above_hull_meV_per_atom": 41, "magnetic_order": "none"}, "notes_on_the_results": {"notes": ["Those differ slightly, which adds to the error of any difference between the runs, and can by itself fail a check.", "The shortest contact between the crystal's layers is Ba–Ba, which may be partly a chemical bond, unlike those in the van der Waals crystals of our tests.", "The remaining notes are on the crystal's structure and ground state.", "The crystal's relaxation moved far from the starting structure.", "The crystal's relaxation began in space group Cm with 11 atoms in the primitive cell, and ended within 0.03 Å of the higher symmetry of space group R3m."]}, "run_times": {"this_property": ["r²SCAN+rVV10 single point, 6 runs (11 atoms, 490 k-points): 46 to 81 s each on 16 vCPUs (AMD EPYC), summing to 5.8 min.", "r²SCAN+rVV10 single point, 2 runs (11 atoms, 490 k-points): 4 to 6 s each on one H100 GPU.", "r²SCAN+rVV10 single point, 3 runs (11 atoms, 49 k-points, cell with vacuum): from 1.8 min to 46 min (spin-polarised) on 4 vCPUs, summing to 50 min.", "r²SCAN+rVV10 single point (11 atoms, 49 k-points, spin-polarised, cell with vacuum): 3.5 min on 16 vCPUs (AMD EPYC).", "r²SCAN+rVV10 relaxation in a fixed cell (11 atoms, 49 k-points, cell with vacuum, 6 steps): 2.6 min on 16 vCPUs (AMD EPYC).", "r²SCAN+rVV10 single point with band energies (11 atoms, 49 k-points, bands at 51 k-points, cell with vacuum): 77 s on 16 vCPUs (AMD EPYC).", "Together these used 6.9 vCPU-hours and 10 s of an H100."]}}